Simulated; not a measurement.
{"formula": "Rb2LiPuCl6", "space_group": "Fm-3m", "property": "electric field gradients and quadrupole couplings", "method": {"name": "r²SCAN+U (U = 1 eV on Pu)", "program": "dft", "known_error": "In our tests on 74 crystals, none a known magnet or with a U, 83 quadrupole couplings lay typically 10% from the measured ones, but small ones can be far off, and in four salts with nearly degenerate d orbitals Fe's Mössbauer splittings were mostly 1.6 to 3 times too large."}, "notes": ["The gradients are for atoms at rest. Vzz is the tensor's principal value of largest size. A coupling is the size of eQVzz/h, for the isotope's tabulated quadrupole moment Q (Stone, IAEA, INDC(NDS)-0833, 2021).", "Spin–orbit coupling is left out, which can move the gradients at and beside Pu. In our tests it moved some heavy elements' by next to nothing, and Bi's in Bi₂Se₃ by over half.", "The remaining notes are on the crystal's structure and ground state.", "With spin–orbit coupling a gap in r²SCAN+U is usually too narrow, so it needn't be nearer the real one than the gap without.", "r²SCAN+U can choose the wrong magnetic order, or give one to a crystal that really has none."], "caution": "The crystal's structure or ground state is in some doubt; see the notes after the results.", "structure": {"cell": {"a": 10.501}, "sites": [["Rb", "8c", 0.25, 0.25, 0.25], ["Li", "4a", 0, 0, 0], ["Pu", "4b", 0.5, 0.5, 0.5], ["Cl", "24e", 0.2427, 0, 0]], "relaxed_in": "r²SCAN+U (U = 1 eV on Pu)", "starting_structure": "a calculated one from the Alexandria database"}, "values": {"sites": {"Rb": {"Vzz_1e21_V_per_m2": 0.005, "asymmetry": 0.0, "isotope": "87Rb", "quadrupole_coupling_size_MHz": 0.016, "highest_NQR_line_MHz": 0.008}, "Li": {"Vzz_1e21_V_per_m2": -0.014, "asymmetry": 0.0, "isotope": "7Li", "quadrupole_coupling_size_MHz": 0.014, "highest_NQR_line_MHz": 0.007}, "Pu": {"Vzz_1e21_V_per_m2": null}, "Cl": {"Vzz_1e21_V_per_m2": 3.63, "asymmetry": 0.05, "Vzz_axis": "along ⟨100⟩ (along its bonds to Li and Pu)", "isotope": "35Cl", "quadrupole_coupling_size_MHz": 7.16, "highest_NQR_line_MHz": 3.58}}}, "ground_state": {"method": "r²SCAN+U", "program": "dft", "energy_above_hull_meV_per_atom": 32, "magnetic_order": "ferromagnetic", "kind_of_order_is_decided_in_this_method": false}, "notes_on_the_results": {"notes": ["In 10²¹ V/m², Vzz comes out as +4.3 (asymmetry 0.00) at Pu. That isn't given as a value, since the f shell may be partly filled, and this calculation can't be relied on for which of its orbitals are filled.", "Among the atoms of Cl, Vzz lies along 3 different directions.", "By Löwdin's projections, Cl's p orbital along the axis of Vzz holds 1.80 electrons, and the two across it 1.88 each on average. These counts move charge from anions to cations, so they compare only between sites with like neighbours, and to about 0.03 electron. In our tests an imbalance of under 0.2 electron followed the gradient poorly.", "The gradients are those of the magnetic state, whose order, uneven filling of the orbitals or slight distortion can give a site a gradient or an asymmetry that the structure's symmetry forbids. Where it makes a site's atoms differ, the largest is given. Vzz runs from +2.45 to +3.63 at Cl. An NQR line leaves out the hyperfine field of that order, which would split it.", "The remaining notes are on the crystal's structure and ground state.", "The ground state's moments on plutonium are the spins alone, without the orbital moments that spin–orbit coupling brings. The real moments on plutonium, and their order, may be quite different, or they may vanish.", "The magnetic order is undecided, since the lowest states are too close to rank with confidence. The spins lie 7.4 Å or more apart and hardly couple, so they would be paramagnetic at all but the lowest temperatures.", "An order of the f orbitals shifts atoms by up to 0.01 Å, which is averaged out in the structure that is given.", "The electrons with a U may settle in several states, and this is the lowest that a search found in this cell."]}, "run_times": {"this_property": ["r²SCAN+U single point with electric field gradients (10 atoms, 128 k-points, spin-polarised): 45 s on 4 vCPUs (Intel Xeon).", "r²SCAN+U single point (10 atoms, 128 k-points, spin-polarised): 30 s on 4 vCPUs (Intel Xeon).", "Together these used 5.0 vCPU-minutes."]}}